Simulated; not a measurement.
{"formula": "YNbB4", "space_group": "P6/mmm", "property": "relaxed structure and formation energy", "method": {"name": "r²SCAN", "program": "dft", "known_error": "On alloys and other crystals with few anions or none in our tests, it missed measured formation enthalpies by 0.05 eV per atom and volumes by 1.5% on average. Its competing phases and elements may have used one too. Put on one zero, their energies agreed within 0.13 meV per atom in nine of ten, but about one magnetic run in fifty ended in another state."}, "notes": ["A learned potential took the relaxation's first steps, and DFT finished it. No distortion of lower symmetry was looked for, except any that an order of spins or orbitals brings, so the crystal may be unstable against one.", "The hull is built from a list of measured and predicted phases of these elements, in the same method. Most of those were relaxed by a learned potential and then loosely by DFT, which in a few left the potential's cell as it was.", "In our tests the cohesive energies of 22 transition metals missed by 0.4 eV per atom on average, and a compound carries its elements' errors in proportion.", "The states at the Fermi level are averaged over about 0.1 eV."], "structure": {"cell": {"a": 3.149, "c": 7.277}, "sites": [["Y", "1a", 0, 0, 0], ["Nb", "1b", 0, 0, 0.5], ["B", "4h", "1/3", "2/3", 0.2716]], "relaxed_in": "r²SCAN", "before_relaxation": {"source": "a calculated one, made by putting other elements into a structure from the Materials Project or the Crystallography Open Database and relaxing it with the learned potential PET-OMat", "space_group": "P6/mmm", "cell": {"a": 3.169, "c": 7.239}, "sites": [["Y", "1a", 0, 0, 0], ["Nb", "1b", 0, 0, 0.5], ["B", "4h", "1/3", "2/3", 0.2707]]}}, "values": {"formation_energy_eV_per_atom": -0.794, "energy_above_hull_meV_per_atom": 0, "cohesive_energy_eV_per_atom": 6.68, "band_gap_eV": 0.0, "states_at_fermi_level_per_eV_per_atom": 0.16, "unenhanced_sommerfeld_coefficient_mJ_per_K2_per_mol_of_atoms": 0.38, "density_g_per_cm3": 5.98, "volume_Å3_per_atom": 10.42, "magnetic_order": "none", "dimensions_of_bonding": 3, "is_polar": false, "nearest_neighbours_Å": {"B–B": 1.82, "Nb–B": 2.46, "Y–B": 2.69}, "neighbours": {"Y": "12 B at 2.69 Å, 6 Y at 3.15 Å and 2 Nb at 3.64 Å", "Nb": "12 B at 2.46 Å, 6 Nb at 3.15 Å and 2 Y at 3.64 Å", "B": "3 B at 1.82 Å, 3 Nb at 2.46 Å and 3 Y at 2.69 Å"}, "lowest_mixture_of_other_formulas": [{"formula": "Y2NbB6", "space_group": "P6/mmm", "share_of_atoms": 0.6, "formation_energy_eV_per_atom": -0.72, "structure_is_by_analogy": true}, {"formula": "Nb3B4", "space_group": "Immm", "share_of_atoms": 0.233, "formation_energy_eV_per_atom": -0.837, "structure_is_from": "the Materials Project"}, {"formula": "YB4", "space_group": "P4/mbm", "share_of_atoms": 0.167, "formation_energy_eV_per_atom": -0.66, "structure_is_from": "the Materials Project"}], "energy_above_that_mixture_meV_per_atom": -57}, "notes_on_the_results": {"notes": ["The formation energy is relative to hcp Y (ferromagnetic in r²SCAN, unlike the real metal; the moments lower it by about 40 meV per atom), bcc Nb and α-rhombohedral B.", "Learned potentials relaxed some other structures of this formula and put them higher, and DFT didn't calculate them. The nearest is in space group Pbam, and is estimated to lie about 105 meV per atom higher.", "The relaxed crystal is itself among the listed phases, one from OQMD.", "No lower state came from starting with parallel spins.", "Its electrons could fill whole bands, but these overlap the next by at least 0.91 eV."]}, "run_times": {"relaxation_and_ground_state": ["The learned potential PET-MAD, first guess at the structure, which DFT may not use (6 atoms): 18 s on 4 vCPUs (AMD EPYC).", "r²SCAN single point, 5 runs (6 atoms): from 6 s (605 k-points, spin-polarised, light settings) to 10 s (1,792 k-points) on 4 vCPUs (AMD EPYC), summing to 41 s.", "r²SCAN relaxation (6 atoms, 720 k-points, 6 steps): 9 s on 4 vCPUs (AMD EPYC).", "r²SCAN single point with band energies (6 atoms, 882 k-points, bands at 260 k-points): 12 s on 4 vCPUs (AMD EPYC).", "Together these used 5.3 vCPU-minutes."]}}